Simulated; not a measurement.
{"formula": "KLiRuCl6", "space_group": "P-31c", "property": "effective masses", "method": {"name": "r²SCAN+rVV10 without spin–orbit coupling or phonons, as the bare bands' conductivity masses, averaged over each edge's carriers at 300 K", "program": "The DFT code and BoltzTraP2 26.3.1"}, "notes": ["A carrier's mass is the harmonic mean over directions.", "The distance to the next band is the least at one k-point, among the states within 0.1 eV of the edge.", "A density-of-states mass is that of one band with both spins which would hold as many carriers.", "The moments are held in their order, which a real crystal may have lost at 300 K. Another order, even of nearly the same energy, can halve or double a heavy mass.", "Coordinates of k are in the reciprocal axes of the conventional cell.", "The remaining notes are on the crystal's structure and ground state.", "Without a U, the gap in r²SCAN+rVV10 of a compound with moments on an open d shell can be several times too narrow.", "r²SCAN+rVV10 can choose the wrong magnetic order, or give one to a crystal that really has none."], "caution": "Some of these results are doubtful; see the notes after them.", "structure": {"cell": {"a": 6.316, "c": 13.434}, "sites": [["K", "2b", 0, 0, 0], ["Li", "2c", "1/3", "2/3", 0.25], ["Ru", "2d", "2/3", "1/3", 0.25], ["Cl", "12i", 0.0205, 0.3787, 0.6491]], "relaxed_in": "r²SCAN+rVV10", "starting_structure": "a calculated one from the Alexandria database"}, "values": {"electron_mass_mₑ": 15, "electron_masses_by_direction_mₑ": {"in the ab plane": 14, "along c": 21}, "electron_density_of_states_mass_mₑ": 11, "effective_density_of_conduction_states_at_300_K_per_cm3": 8.7e+20, "conduction_bottom_at": "near k = (0.32, 0.3, 0.18)", "distance_to_the_next_conduction_band_of_its_spin_eV": 0.0, "distance_to_the_conduction_bottom_of_the_other_spin_eV": 1.51, "hole_mass_mₑ": 11, "hole_masses_by_direction_mₑ": {"in the ab plane": 9.5, "along c": 17}, "hole_density_of_states_mass_mₑ": 9.7, "effective_density_of_valence_states_at_300_K_per_cm3": 7.5e+20, "valence_top_at": "near k = (0.32, 0.3, 0.18)", "distance_to_the_next_valence_band_of_its_spin_eV": 0.0, "distance_to_the_valence_top_of_the_other_spin_eV": 0.57}, "ground_state": {"method": "r²SCAN+rVV10", "program": "dft", "energy_above_hull_meV_per_atom": 48, "magnetic_order": "ferromagnetic", "kind_of_order_is_decided_in_this_method": false}, "notes_on_the_results": {"notes": ["The gap of these bands, 0.40 eV, is well under HSE06's, 1.78, so their edges may be other states than the real ones, or have other shapes.", "The remaining notes are on the crystal's structure and ground state.", "The magnetic order is undecided, since the lowest states are too close to rank with confidence.", "The ground state leaves out spin–orbit coupling, which is strong on Ru, and can change or remove the moments, and with them the order and any gap."], "on_the_method": {"known_error": "We have no test on magnets or on bands as narrow as its electrons' and holes', whose masses depend strongly on the functional, and whose real carriers often hop as small polarons."}}, "run_times": {"this_property": ["r²SCAN+rVV10 single point with band energies, 5 runs (18 atoms, 96 k-points, spin-polarised): from 6 s (bands at 2 k-points) to 2.4 min (bands at 320 k-points) on 16 vCPUs, summing to 5.1 min.", "BoltzTraP2, band interpolation and Boltzmann transport (18 atoms, 6 bands, 110 irreducible k-points): 3 s on 4 vCPUs (AMD EPYC).", "Together these used 82 vCPU-minutes."]}}